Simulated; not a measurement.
{"formula": "K2GdIrO6", "space_group": "Fm-3m", "property": "optical response and colour of a metal", "method": {"name": "r²SCAN", "program": "dft", "known_error": "In our tests on 21 metals, its reflectance near 633 nm missed the measured one by 4 percentage points in the median, but by 19 to 28 in copper, TiN and AuAl₂, and in an earlier test by 38 in VN."}, "notes": ["The spectrum is that of independent particles, without local fields or spin–orbit coupling. The free electrons' damping isn't calculated, but taken as 0.1 eV. The transitions between bands are smeared by 0.1 eV, and their lifetimes, which would smooth peaks and dips, are left out.", "A reflectance is a flat surface's at normal incidence, and the colour is that of its mirror reflection in daylight. They and ε are means over polarisations. The film is free-standing and has that mean ε, and the sunlight is AM1.5G. The sphere is far smaller than the wavelength, and a value for a range is a mean over photon energy.", "These are the figures of the magnetic order that is given, and can change much with that order. The plasma energy and colour can be far off if the moments are false. r²SCAN misplaces the f levels of Gd, so the transitions from or to them are unreliable.", "The lowest plasmon is taken as the first energy at which ε₁ rises through zero with an ε₂ under 2, or under 5 if that zero is sharp. The strongest peak of energy loss can lie far higher.", "The remaining notes are on the crystal's structure and ground state.", "Without a U, r²SCAN can turn an insulating oxide or halide with moments into a metal.", "The magnetic orders were compared without spin–orbit coupling, which is strong on Ir, and can change which is lowest.", "r²SCAN can give a metal moments that are too large, or that the real one lacks, and can choose the wrong order."], "caution": "The crystal's structure or ground state is in some doubt; see the notes after the results.", "structure": {"cell": {"a": 8.302}, "sites": [["K", "8c", 0.25, 0.25, 0.25], ["Gd", "4a", 0, 0, 0], ["Ir", "4b", 0.5, 0.5, 0.5], ["O", "24e", 0.2721, 0, 0]], "relaxed_in": "r²SCAN", "starting_structure": "a guess, made by putting other elements into another crystal's structure, and relaxing or resizing it with learned potentials"}, "values": {"unscreened_plasma_energy_of_free_electrons_eV": 1.92, "lowest_plasmon_eV": 0.72, "interband_onset_eV": null, "width_of_clear_window_above_plasmon_eV": 0.34, "reflectance_percent": {"450 nm": 35, "550 nm": 40, "633 nm": 32, "650 nm": 32}, "permittivity_at_633_nm": {"ε1": 5.7, "ε2": 8.1}, "interband_ε2": {"0.5 eV": 0.81, "0.75 eV": 0.23, "1 eV": 0.34, "1.25 eV": 4.6, "1.5 eV": 5.2, "2 eV": 8.4, "3 eV": 1.6, "5 eV": 0.1}, "colour_CIELAB": {"L*": 68, "a*": -10, "b*": 5, "C*": 11}, "sunlight_absorbed_by_an_opaque_piece_percent": 71, "daylight_through_a_10_nm_film_percent": 45, "absorption_of_a_small_sphere_in_water_um2_per_um3": {"400 to 700 nm": 31, "700 to 1350 nm": 4.7}, "mean_interband_ε2_from_800_to_2500_nm": 2.1}, "ground_state": {"method": "r²SCAN", "program": "dft", "energy_above_hull_meV_per_atom": 0, "magnetic_order": "ferrimagnetic", "kind_of_order_is_decided_in_this_method": false}, "notes_on_the_results": {"notes": ["With the transitions between bands, the lowest plasmon lies at 0.72 eV, where the mean ε₁ rises through zero and ε₂, with the free electrons' part, is 1.2.", "Up to 8 eV, the mean ε₂ of the transitions between bands has local peaks of 9.9 at 2.2 eV, 0.52 at 4.6 eV, 4.5 at 6.2 eV and 6.4 at 7.0 eV. It is already over 1 at 0.3 eV, the lowest energy that is looked at, so no onset is given. But it falls under 1 higher up. Counting only energies below 5 eV, it stays there longest from 3.66 eV, and that stretch ends at 5.42 eV. It stays under 1 from the plasmon up to 1.07 eV, which is a clear window of 0.34 eV.", "Between 0.5 and 5 eV, a small sphere of it in water absorbs with its most prominent peak at 2.74 eV, where its cross-section for each volume is 60 μm² per μm³ and ε is −1.2 + 3.2i. The sphere's plasmon needs ε₁ near −3.5 and a small ε₂.", "The remaining notes are on the crystal's structure and ground state.", "The magnetic order is undecided, since the lowest states are too close to rank with confidence."]}, "run_times": {"this_property": ["r²SCAN single point with independent-particle optics (10 atoms, 864 k-points, 110 bands, k·p interpolation between the k-points, spin-polarised): 2.1 min on 4 vCPUs (Intel Xeon)."]}}